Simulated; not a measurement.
{"formula": "RbTaTeO6", "space_group": "Imma", "property": "refractive index and optical absorption", "method": {"name": "r²SCAN by independent particles, moved to HSE06's gap, without excitons, local fields, phonons or spin–orbit coupling", "program": "dft", "known_error": "In our tests on 54 crystals with direct gaps over 1.2 eV, it missed the refractive index measured below the gap by 3% on average, while Abbe numbers were about a quarter too high, and absorption near the edge was often only half the measured."}, "notes": ["If p, d or f levels of Te form a band edge, spin–orbit coupling mixes them, which can brighten a weak or forbidden transition, though not one that parity forbids.", "The onsets share the error of HSE06's gap. In our tests on 35 oxides of early transition metals to which it gave over 4 eV, HSE06's gap was always wider than the measured one, mostly an edge of absorption, by 1.0 eV on average.", "Coordinates of k are in the reciprocal axes of the conventional cell.", "The remaining notes are on the crystal's structure and ground state.", "In a wide-gap oxide of Ti, V, Nb, Ta, Mo or W, the gap in r²SCAN is typically 0 to 15% below the measured edge of absorption, by our tests."], "values": {"refractive_index_at_long_wavelengths": 1.88, "electronic_permittivity": 3.55, "refractive_index_at_589_nm": 1.93, "refractive_index_at_589_nm_by_polarisation": {"along a": 1.88, "along b": 1.98, "along c": 1.92}, "birefringence_at_long_wavelengths": 0.087, "birefringence_at_589_nm": 0.099, "abbe_number": 31, "onset_of_direct_absorption_at_1_per_μm_eV": 4.69, "onset_above_band_gap_eV": 0.58, "onset_of_direct_absorption_at_10_per_μm_eV": 5.08, "direct_absorption_at_589_nm_per_μm": 0, "efficiency_of_an_ideal_solar_cell_0.5_μm_thick_by_direct_absorption_percent": 0.0}, "structure": {"cell": {"a": 7.215, "b": 7.328, "c": 10.286}, "sites": [["Rb", "4e", 0, 0.25, 0.6283], ["Ta", "4a", 0, 0, 0], ["Te", "4c", 0.25, 0.25, 0.25], ["O", "4e", 0, 0.25, 0.3208], ["O", "4e", 0, 0.25, 0.9353], ["O", "16j", 0.1954, 0.0633, 0.1277]], "relaxed_in": "r²SCAN", "starting_structure": "a guess, made by putting other elements into another crystal's structure, and relaxing or resizing it with learned potentials"}, "ground_state": {"method": "r²SCAN", "program": "dft", "energy_above_hull_meV_per_atom": 0, "magnetic_order": "none"}, "notes_on_the_results": {"notes": ["Every transition is moved up by 1.04 eV, which makes the least direct gap 4.56 eV, as in HSE06. The band gap in HSE06 is 4.11 eV, and without phonons nothing is absorbed between the two.", "The transition across r²SCAN's least direct gap, at a point near k = (0, 0.38, 0), is forbidden or nearly so: its Kane energy 2|p|²/m is under 0.01 eV. The first transition at that point whose mean Kane energy is 1 eV or more lies 0.63 eV higher.", "The polarisations' onsets lie close together: their spread, from where one reaches 1 per μm to where all do, is 0.07 eV.", "Up to 12 eV, the mean ε₂, smoothed by 0.1 eV, has peaks of 5.5 at 6.6 eV and 3.4 at 10.5 eV."]}, "run_times": {"this_property": ["HSE06 single point with band energies (18 atoms, 3×3×3 k-mesh, bands at 7 k-points): 26 s on 16 vCPUs (Intel Xeon).", "r²SCAN single point with independent-particle optics (18 atoms, 4×4×4 k-mesh, 141 bands, k·p interpolation between the k-points): 53 s on 4 vCPUs (Intel Xeon).", "r²SCAN single point with independent-particle optics (18 atoms, 4×4×4 k-mesh, 1 k-point for the optics, 43 empty bands): 29 s on 4 vCPUs (Intel Xeon).", "Together these used 12 vCPU-minutes."]}}